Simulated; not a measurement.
{"formula": "Nb12AuSn3", "space_group": "Pmmm", "property": "orbital make-up of the electronic states", "method": {"name": "r²SCAN, with Löwdin's projections of the states", "program": "our DFT code", "known_error": "In our tests on 61 crystals, our DFT code and VASP agreed within 0.05 eV on a centre and 1 point on a share nine times in ten, but another choice of orbitals often changes a share by 10 to 60% of itself, and typically moves a centre by 0.1 eV, or by 0.3 for an early metal's d and 0.7 for a metal's p."}, "notes": ["Our DFT code projects the states on free atoms' orbitals, made orthogonal by Löwdin's method, and our own script averages over energy, so counts and shares are approximate.", "A shell's centre is the mean energy of the middle 80% of its filled states, over all its element's atoms, and its marks are the means around their 10% and 90% points. Its count includes its share of the bonds, so a formally empty shell has one too.", "Energies are from the Fermi level, and states are counted down to −12 eV, or −17 for Nb 4d, Sn 5s and Sn 5p. A shell may have gaps between its marks, so its centre is a mean and needn't be a level. Weight in a distant band can pull a mark far out, and the centre too.", "Densities of states are of both spins, and are converged to about 5%, except beside narrow peaks and in dips. Those at the Fermi level are averaged over about 0.1 eV, so beside a steep edge they take in its tail.", "The rest of the states lies in shells that aren't named, such as most elements' outer s, or in no orbital, as between the atoms. Most metals' empty p shells aren't projected on, so their neighbours' counts and shares take in part of that weight.", "These states are calculated without spin–orbit coupling, which would split Au 5d and Sn 5p."], "caution": "The crystal's structure or ground state is in some doubt; see the notes after the results.", "values": {"filled_shells": {"Nb 4d": {"electrons_per_atom": 4.3, "centre_eV": -1.87, "lower_mark_eV": -4.4, "upper_mark_eV": -0.3}, "Au 5d": {"electrons_per_atom": 9.4, "centre_eV": -5.63, "lower_mark_eV": -5.8, "upper_mark_eV": -4.1}, "Sn 5s": {"electrons_per_atom": 1.2, "centre_eV": -8.43, "lower_mark_eV": -9.0, "upper_mark_eV": -5.6}, "Sn 5p": {"electrons_per_atom": 2.8, "centre_eV": -3.31, "lower_mark_eV": -4.7, "upper_mark_eV": -1.2}}, "states_at_the_fermi_level_per_eV_per_atom": 1.27, "mean_states_per_eV_per_atom_in_ranges_from_the_fermi_level": {"−1.5 to 0 eV": 0.97, "−0.3 to 0 eV": 1.23, "0 to 0.3 eV": 1.11, "0 to 1.5 eV": 0.59}, "shares_at_the_fermi_level_percent": {"Nb 4d": 85, "Sn 5p": 4, "Au 5d": 2, "the rest": 9}, "states_at_the_fermi_level_per_eV_per_atom_of_its_element": {"Nb 4d": 1.45, "Au 5d": 0.37, "Sn 5s": 0.025, "Sn 5p": 0.27}}, "structure": {"cell": {"a": 5.264, "b": 5.293, "c": 10.573}, "sites": [["Nb", "2m", 0, 0.2554, 0], ["Nb", "2n", 0, 0.2445, 0.5], ["Nb", "2s", 0.5, 0, 0.1186], ["Nb", "2s", 0.5, 0, 0.3708], ["Nb", "4x", 0.2491, 0.5, 0.2469], ["Au", "1f", 0.5, 0.5, 0], ["Sn", "1h", 0.5, 0.5, 0.5], ["Sn", "2q", 0, 0, 0.2503]], "relaxed_in": "r²SCAN", "starting_structure": "a calculated one from the Alexandria database"}, "ground_state": {"method": "r²SCAN", "program": "our DFT code", "energy_above_hull_meV_per_atom": 12, "magnetic_order": "ferromagnetic", "kind_of_order_is_decided_in_this_method": false}, "notes_on_the_results": {"notes": ["Within 1.5 eV of the Fermi level the density of states, per eV and atom and averaged over about 0.1 eV, is highest (1.29) at −0.60 eV. It stays above half of that from −0.78 to +0.33 eV. Within 1.5 eV of the Fermi level it is lowest (0.35) at +0.55 eV.", "The remaining notes are on the crystal's structure and ground state.", "The magnetic order is undecided, since the lowest states are too close to rank with confidence. DFT often gives a metal weak moments that the real one lacks, so this one's may not be real."]}, "run_times": {"this_property": ["Our DFT code, r²SCAN single point with density of states, 2 runs (16 atoms, 1,183-point k-mesh for the density of states, spin-polarised): 2.6 min (500 k-points) and 3.9 min (196 k-points) on 16 vCPUs."]}}